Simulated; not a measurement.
{"formula": "K2TeBr4", "space_group": "I4/mmm", "property": "electric field gradients and quadrupole couplings", "method": {"name": "r²SCAN+rVV10", "program": "dft", "known_error": "In our tests on 74 crystals, 83 quadrupole couplings of various elements lay typically 10% from the measured ones, and within 25% four times in five, though small ones can be far off."}, "notes": ["The gradients are for atoms at rest. Vzz is the tensor's principal value of largest size. A coupling is the size of eQVzz/h, for the isotope's tabulated quadrupole moment Q (Stone, IAEA, INDC(NDS)-0833, 2021).", "Spin–orbit coupling is left out, which can move the gradients at and beside Te. In our tests it moved some heavy elements' by next to nothing, and Bi's in Bi₂Se₃ by over half.", "The remaining notes are on the crystal's structure and ground state.", "The gap of a halide in r²SCAN+rVV10 is typically 25 to 35% too narrow, by our tests."], "structure": {"cell": {"a": 7.632, "c": 8.272}, "sites": [["K", "4d", 0, 0.5, 0.25], ["Te", "2a", 0, 0, 0], ["Br", "8h", 0.2559, 0.2559, 0]], "relaxed_in": "r²SCAN+rVV10", "starting_structure": "a calculated one from the Alexandria database"}, "values": {"sites": {"K": {"Vzz_1e21_V_per_m2": 0.22, "asymmetry": 0.0, "isotope": "39K", "quadrupole_coupling_size_MHz": 0.314, "highest_NQR_line_MHz": 0.157}, "Te": {"Vzz_1e21_V_per_m2": -152, "asymmetry": 0.0}, "Br": {"Vzz_1e21_V_per_m2": 30.7, "asymmetry": 0.25, "Vzz_axis": "at right angles to c (towards a neighbouring Te)", "isotope": "79Br", "quadrupole_coupling_size_MHz": 229, "highest_NQR_line_MHz": 116}}}, "ground_state": {"method": "r²SCAN+rVV10", "program": "dft", "energy_above_hull_meV_per_atom": 45, "magnetic_order": "none"}, "notes_on_the_results": {"notes": ["By Löwdin's projections, Br's p orbital along the axis of Vzz holds 1.62 electrons, and the two across it 1.94 each on average. These counts move charge from anions to cations, so they compare only between sites with like neighbours, and to about 0.03 electron. In our tests such counts followed large changes of a gradient, but not always those of about 10%."]}, "run_times": {"this_property": ["r²SCAN+rVV10 single point with electric field gradients (7 atoms, 192 k-points): 14 s on 4 vCPUs (Intel Xeon).", "r²SCAN+rVV10 single point (7 atoms, 192 k-points): 18 s on 4 vCPUs (Intel Xeon).", "Together these used 2.1 vCPU-minutes."]}}